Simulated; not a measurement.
{"formula": "Cd(OH)2", "space_group": "Cm", "property": "spin–orbit splittings at the band edges", "method": {"name": "r²SCAN with spin–orbit coupling", "program": "dft", "known_error": "In our tests on 11 semiconductors with no atom heavier than tellurium, r²SCAN's split-off energies were typically 5% under the measured ones (in Carrier and Wei, arXiv:cond-mat/0403409), while its gaps are usually too narrow, and its spin splittings have had only one test against measurement (Sakano et al., arXiv:1205.3005)."}, "notes": ["The bands, and so the gap, were made self-consistent with spin–orbit coupling, with no atom moved.", "Coordinates of k are in the reciprocal axes of the conventional cell.", "The remaining notes are on the crystal's structure and ground state.", "The gap of an oxide of Zn, Cd, In or tetravalent Sn in r²SCAN is often half the real one."], "caution": "The crystal's structure or ground state is in some doubt; see the notes after the results.", "structure": {"cell": {"a": 6.721, "b": 10.226, "c": 3.428, "beta": 122.06}, "sites": [["Cd", "4b", 0, 0.1529, 0], ["O", "2a", 0.1119, 0, 0.6022], ["O", "2a", 0.688, 0, 0.6288], ["O", "4b", 0.3821, 0.2194, 0.3792], ["H", "2a", 0.2813, 0, 0.7776], ["H", "2a", 0.6747, 0, 0.3335], ["H", "4b", 0.4813, 0.141, 0.4766]], "relaxed_in": "r²SCAN", "starting_structure": "a calculated one from the Materials Project"}, "values": {"r²SCAN_gap_without_the_coupling_eV": 2.31, "r²SCAN_gap_with_the_coupling_eV": 2.29, "valence_top_at": "near k = (0, 0.92, 0)", "conduction_bottom_at": "Γ", "valence_spin_splitting_meV": 11, "valence_spin_splitting_coefficient_α_eV_Å": 0.11, "conduction_spin_splitting_meV": 0, "conduction_spin_splitting_coefficient_α_eV_Å": "under 0.05"}, "measured": ["Measured on Cd(OH)2 (P-3m1): band gap 4.45 eV (nanostructure, 40 nm, optical absorption)."], "ground_state": {"method": "r²SCAN", "program": "dft", "energy_above_hull_meV_per_atom": 0, "magnetic_order": "none"}, "notes_on_the_results": {"notes": ["Without the coupling, neither edge is a threefold level that lies clear of the other bands, so no split-off energy is given.", "Spins at the valence edge: the band's two branches lie 11 meV apart. The edge lies 0.051 Å⁻¹ from the zone-boundary point k = (0, 1, 0), where time reversal makes them meet, and 3.0 meV higher than the band there. Near that point they part by 2αk, with a linear coefficient α of 0.11 eV Å along [0 1 0] and next to nothing across it. The spins keep mostly to one axis, roughly along [2 0 3]. Their component along it makes up 99% of their squared length, with each direction of k weighted by its splitting squared. Rashba's pattern makes up 55% of the spins' squared length, with the same weights.", "Spins at the conduction edge: the band's two branches lie within 1 meV of each other. Near Γ they have no splitting that is linear in k, or one with a coefficient under 0.05 eV Å. The fit gives about 0.006, which is too small to be resolved here.", "The remaining notes are on the crystal's structure and ground state.", "The crystal's relaxation moved far from the starting structure."]}, "run_times": {"this_property": ["r²SCAN+SOC single point with band energies (10 atoms, 96 k-points, with a search for the band edges over many further k-points): 15 s on 16 vCPUs (AMD EPYC)."]}}